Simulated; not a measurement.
{"reaction": "HfCl4(NMe3) → HfCl4 + NMe3", "what": "Loss of NMe3 from tetrachloro(trimethylamine)hafnium as a neutral molecule, in the gas", "ligands": {"NMe3": "trimethylamine"}, "about": "Each species is calculated as one uncharged molecule in vacuum, in its lowest form found, whatever its form in a real solid, liquid or vapour. Molecules are chosen to fill series, and some have never been made.", "series": ["Loss of NMe3 from MCl4(NMe3) as a neutral molecule, in the gas", "Loss of L from HfCl4L as a neutral molecule, in the gas", "Loss of NMe3 from Hf(NMe3)Z4 as a neutral molecule, in the gas"], "method": {"program": "The DFT code, in Gaussian basis sets, with all electrons and scalar relativity (X2C).", "structures": "Shapes, conformers and spins were searched with the learned potential OrbMol-v2. The lowest few of each spin were then relaxed in PBE0-D3(BJ), which also gave the harmonic vibrations. That used x2c-TZVPPall on C and H, and the energies' basis on other atoms.", "energies": "Single points on those structures, each with a search for lower electronic states, in x2c-TZVPPall (quadruple zeta from K on) with added diffuse functions, and with no counterpoise correction. Open shells are unrestricted, and so is a singlet where that lowers it. Each species has the spin that is lowest in ωB97M-V, which is the main method. ωB97M(2) is a double hybrid.", "CCSD(T)": "On restricted Hartree–Fock orbitals, in x2c-TZVPPall, plus MP2's change on going to x2c-QZVPPall with added diffuse functions. Hf to Hg instead have cc-pwCVTZ-PP and cc-pwCVQZ-PP, with core potentials. The valence is correlated, with any shells just under it, and the rest is frozen. It isn't extrapolated to a complete basis.", "thermal_terms": "An ideal gas at 1 bar, of rigid rotors with PBE0-D3(BJ)'s unscaled harmonic vibrations. The entropy of modes under about 100 cm⁻¹ is damped by Grimme's formula. Only one conformer counts, so entropies and free energies of floppy molecules are rough. All the methods share these terms, and the spin–orbit shift.", "charges_and_bond_orders": "Intrinsic charges and spin populations come from the DFT code's own form of intrinsic atomic orbitals, and bond orders are Wiberg–Mayer indices in similar orbitals.", "spin_orbit_coupling": "Its shift is that of self-consistent two-component PBE0, in a triple-zeta basis with spin–orbit core potentials on heavy atoms. A light degenerate radical has its first-order lowering instead, and a free F, Cl or Br atom has its hydride's shift plus that lowering (an atom's from the DFT code's built-in PBE atom)."}, "check_against_measurements": "This reaction counts as unchecked, as the check had too few cases like it. On 25 measured binding enthalpies of neutral ligands (mostly CO on transition metals, and amines and ethers on group 13), ωB97M-V is off by a mean of 13 kJ/mol (12%), and misses the marks that were set beforehand.", "check_of_the_search": "Of 139 random reactions that were searched again, with 2.5 times the effort and other random starts, 0 of 263 species and 2 of 32 saddles came out over 4 kJ/mol lower. The largest fall in a barrier was 41 kJ/mol (13%). The reaction enthalpies moved by a mean of 0.1 kJ/mol (0.04%). That leaves out 1 whose repeat hadn't ended.", "products_less_reactants": {"enthalpy_at_298_K_kJ_per_mol": {"ωB97M-V": 103.5, "PBE0-D3(BJ)": 95.0, "r²SCAN-D4": 91.3, "ωB97M(2)": 107.5, "CCSD(T)": 106.5}, "agreement": "The 5 values agree on its sign. They span 16 kJ/mol, or 16% of ωB97M-V's.", "its_parts_kJ_per_mol": {"ωB97M-V electronic energy": 113.1, "spin–orbit shift": -0.1, "PBE0-D3(BJ) zero-point energy": -9.8, "heating to 298 K": 0.3}, "PBE0-D3(BJ)_entropy_at_298_K_J_per_mol_K": 171, "ωB97M-V_Gibbs_energy_at_1_bar_kJ_per_mol": {"298 K": 53, "500 K": 17, "700 K": -17}, "D3(BJ)_dispersion's_part_of_PBE0's_value_kJ_per_mol": 26.9}, "the_broken_bond_in_PBE0-D3(BJ)": {"ligand": "NMe3", "distances_Å": {"Hf–N": 2.473}, "bond_order": 0.3, "relaxed_force_constant_N_per_m": 70, "ligand's_intrinsic_charge_e": 0.18, "ligand's_Bader_charge_e": 0.07, "electronic_energy_to_part_the_unrelaxed_fragments_kJ_per_mol": 154, "their_relaxation_afterwards_kJ_per_mol": {"the rest": -42, "the ligand": -6}}, "ceilings_on_the_rate": {"method": "A rough ceiling, as no path was searched: the equilibrium constant, times the rate at which the two products would rejoin if every collision of hard spheres 5 Å across did so, and at most kT/h. A barrier to rejoining, a change of spin or the need to line up makes the real rate lower, perhaps by powers of ten. It's the forward rate alone, in the high-pressure limit, so a small molecule at a reactor's pressure can be far slower, and a surface far faster. The rates aren't checked against measurements, and an error of 10 kJ/mol changes one 8-fold at 300 °C. The methods share their entropies, whose error can be tenfold too, and isn't in the spread.", "200 °C": {"log10_of_the_rate_per_s": {"ωB97M-V": 7.3, "PBE0-D3(BJ)": 8.2, "r²SCAN-D4": 8.6, "ωB97M(2)": 6.9, "CCSD(T)": 7.0}, "spread_across_methods_in_powers_of_ten": 1.8, "in_ωB97M-V": {"set_by": "the products' parting", "ΔH_kJ_per_mol": 101, "log10_of_the_prefactor_of_exp(−ΔH/RT)_per_s": 18.4}}, "300 °C": {"log10_of_the_rate_per_s": {"ωB97M-V": 9.2, "PBE0-D3(BJ)": 10.0, "r²SCAN-D4": 10.4, "ωB97M(2)": 8.9, "CCSD(T)": 9.0}, "spread_across_methods_in_powers_of_ten": 1.5, "in_ωB97M-V": {"set_by": "the products' parting", "ΔH_kJ_per_mol": 99, "log10_of_the_prefactor_of_exp(−ΔH/RT)_per_s": 18.3}}, "400 °C": {"log10_of_the_rate_per_s": {"ωB97M-V": 10.6, "PBE0-D3(BJ)": 11.3, "r²SCAN-D4": 11.5, "ωB97M(2)": 10.3, "CCSD(T)": 10.4}, "spread_across_methods_in_powers_of_ten": 1.3, "in_ωB97M-V": {"set_by": "the products' parting", "ΔH_kJ_per_mol": 98, "log10_of_the_prefactor_of_exp(−ΔH/RT)_per_s": 18.2}}}, "species": [{"species": "HfCl4(NMe3)", "name": "tetrachloro(trimethylamine)hafnium", "formula": "C3H9Cl4HfN", "spin": "singlet", "starts_relaxed": {"by the learned potential": 40, "by DFT, until clearly higher": 1}, "in_PBE0-D3(BJ)": {"bonds_to_the_centre": [{"ligand": "Cl", "count": 4, "distances_Å": {"Hf–Cl": 2.343}, "bond_order": 0.97, "relaxed_force_constant_N_per_m": 213, "ligand's_intrinsic_charge_e": -0.36}, {"ligand": "NMe3", "count": 1, "distances_Å": {"Hf–N": 2.473}, "bond_order": 0.3, "relaxed_force_constant_N_per_m": 70, "ligand's_intrinsic_charge_e": 0.18}], "angles_degrees": {"Cl–Hf–Cl": [96, 119], "Cl–Hf–N": [84, 180]}, "centre's_charge_e": {"intrinsic": 1.23, "Bader": 2.47}, "dipole_moment_D": 5.98, "highest_filled_level_eV": -8.66, "orbital_gap_eV": 7.02, "zero_point_energy_kJ_per_mol": 338.3, "entropy_at_298_K_J_per_mol_K": 485, "strongest_harmonic_infrared_bands_[cm⁻¹,km/mol]": [[344, 45], [366, 227], [854, 53], [1035, 41], [3033, 125]], "atoms_Å": "Hf 0.000 0.000 0.000; Cl -0.712 -1.191 1.888; Cl 1.731 1.149 1.067; Cl 1.355 -1.083 -1.576; Cl -1.199 1.905 -0.652; C -1.907 -0.841 -2.549; N -1.833 -1.217 -1.128; C -3.127 -0.905 -0.500; C -1.619 -2.670 -1.046; H -0.970 -1.085 -3.044; H -2.723 -1.387 -3.036; H -2.092 0.228 -2.637; H -3.928 -1.451 -1.010; H -3.322 0.163 -0.571; H -3.107 -1.198 0.547; H -1.586 -2.978 -0.003; H -0.678 -2.931 -1.527; H -2.437 -3.196 -1.550"}}, {"species": "HfCl4", "name": "hafnium tetrachloride", "formula": "Cl4Hf", "spin": "singlet", "starts_relaxed": {"by the learned potential": 16, "by DFT, until clearly higher": 3}, "in_PBE0-D3(BJ)": {"bonds_to_the_centre": [{"ligand": "Cl", "count": 4, "distances_Å": {"Hf–Cl": 2.302}, "bond_order": 1.08, "relaxed_force_constant_N_per_m": 263, "ligand's_intrinsic_charge_e": -0.31}], "angles_degrees": {"Cl–Hf–Cl": [109, 110]}, "centre's_charge_e": {"intrinsic": 1.23, "Bader": 2.42}, "dipole_moment_D": 0.0, "highest_filled_level_eV": -9.7, "orbital_gap_eV": 7.6, "zero_point_energy_kJ_per_mol": 12.5, "entropy_at_298_K_J_per_mol_K": 368, "strongest_harmonic_infrared_bands_[cm⁻¹,km/mol]": [[103, 8], [397, 250]], "atoms_Å": "Hf 0.000 0.000 0.000; Cl 0.549 -2.233 0.125; Cl 0.094 0.694 -2.193; Cl 1.488 1.227 1.257; Cl -2.131 0.312 0.813"}}, {"species": "NMe3", "name": "trimethylamine", "formula": "C3H9N", "smiles": "CN(C)C", "spin": "singlet"}], "run_times": ["search over shapes, conformers and spins, with the learned potential OrbMol-v2, 3 runs (5 to 18 atoms): 18 to 143 s each on 4 vCPUs (AMD EPYC).", "PBE0-D3(BJ) relaxations and vibrations, in the DFT code (18 atoms): 455 s on 8 vCPUs (AMD EPYC).", "single points in four functionals, with PBE0's charges and bond orders, in the DFT code (18 atoms): 197 s on 8 vCPUs (AMD EPYC).", "PBE0-D3(BJ) relaxations and vibrations, in the DFT code, 2 runs (5 to 13 atoms): 19 to 268 s each on 4 vCPUs (AMD EPYC).", "single points in four functionals, with PBE0's charges and bond orders, in the DFT code, 2 runs (5 to 13 atoms): 40 to 47 s each on 4 vCPUs (AMD EPYC).", "PBE0 single points without and with spin–orbit coupling, in the DFT code (18 atoms): 43 s on 8 vCPUs (AMD EPYC).", "CCSD(T) in a triple-zeta basis, and MP2 in a quadruple-zeta one, in the DFT code (18 atoms): 451 s on 32 vCPUs (AMD EPYC).", "PBE0 single points without and with spin–orbit coupling, in the DFT code, 2 runs (5 to 13 atoms): 5 to 9 s each on 4 vCPUs (AMD EPYC).", "CCSD(T) in a triple-zeta basis, and MP2 in a quadruple-zeta one, in the DFT code (5 atoms): 23 s on 16 vCPUs (AMD EPYC).", "CCSD(T) in a triple-zeta basis, and MP2 in a quadruple-zeta one, in the DFT code (13 atoms): 22 s on 8 vCPUs (AMD EPYC).", "PBE0-D3(BJ) single points of the two unrelaxed fragments, in the DFT code (5 atoms): 10 s on 8 vCPUs (AMD EPYC)."]}